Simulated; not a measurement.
{"film": "amorphous Ga–Zn oxide (Ga:Zn = 1:2)", "defect": "one H in an oxygen vacancy", "method": "Plane-wave PAW DFT in VASP 6.6.1, with the potentials In_d, Ga_d_GW, Zn, O and H, at 450 eV, in a periodic amorphous cell of about 72 metal atoms, made self-consistent at the one k-point (¼, ¼, ¼). Each run begins with a rough one in PBEsol, which in a charged cell gives a BRMIX warning, as it starts from neutral atoms. Every run is a single point at a structure that r²SCAN relaxed in our DFT code, in a cell that a learned potential had quenched. A defect's structure is a minimum from a search about one site. It needn't be the lowest there, nor its charge the stable one. The cell has one defect for about 100 O, and a uniform background cancels any charge. Its O are matched to the perfect film's by the least movement, which also names any vacant site, and a distance from the defect is from the nearest of that site and its H. r²SCAN and LAK are meta-GGAs, and HSE06 is a screened hybrid. A quadrupole coupling, as NMR sees it, is C_Q = eQV_zz/h, where V_zz is the largest principal value in size of the electric field gradient at the nucleus, with the atoms at rest and no spin. η is that tensor's asymmetry, from 0 to 1, and near 1 the sign of C_Q means little. Q is 2.85783 for ²H, −25.58 for ¹⁷O, 772 for ¹¹⁵In, 107 for ⁷¹Ga and 122 for ⁶⁷Zn, in mb (Pyykkö, Mol. Phys. 116, 1328, 2018), the last good to 8%. The cores are frozen, so their polarisation is left out. The atoms described are any H, any hydroxyl's O, the nearest metal to any H on metal and, where electrons are trapped, the nearby metal or pair of metals whose spheres gain most s electrons in r²SCAN. Beside an H, those must also match the metals that hold the electrons in our DFT code. If that leaves no O or no metal, the most changed one is added, which is that within 4 Å whose 1s level the defect moves most, up or down. In, Ga and Zn count as bonded to O within 2.65, 2.35 and 2.5 Å, and to H within 2.45, 2.2 and 2.25, and H to O within 1.3.", "film's_making": "The film is modelled by 7 cubic, periodic and stoichiometric cells of 156 atoms, with no surface and no hydrogen of their own. A learned potential cooled each from a melt, at 30 K/ps from 1,900 to 700 K, at no pressure. Most compositions were cooled more slowly, but those like this one then tend to crystallise. 1 more of this film's cells was dropped for beginning to crystallise. r²SCAN relaxed the cells to zero pressure, though a cube keeps a shear stress of about 1 GPa, and aged them: it put a vacancy (neutral, and +2) or a proton at each O, or a hydride beside each metal atom, relaxed, undid that and relaxed again, and kept any form that was over 0.04 eV lower with no O–O or metal–metal bond. A wider search can still find lower ones. A sputtered or ALD film isn't made so, and its structure may differ.", "known_errors": "Against PySCF's r²SCAN with all electrons in 11 small molecules, the gradients at In, Ga and Zn were on average 10 to 12% too small with the usual potentials, and 2 to 4% with semicore ones, which free the next s and p shells. With either they were about 4% too small at O, and 3% too large at H. In four cells of amorphous InGaZnO₄, semicore potentials raised In's by 10%, Ga's by 9% and Zn's by 4%. No value here is corrected for that. In five defects' cells with the usual potentials, a cutoff of 600 eV or four k-points moved an element's in r²SCAN by under 1% on average. No larger cell was tried, and no second code has repeated a film.", "lab_check": "Against seven measured couplings of Zn, Ga and O in crystalline oxides and hydroxides, r²SCAN's median miss was 20%, which misses our bar of 15%, LAK's 20% and HSE06's 18%. r²SCAN's were 20 to 26% too small at three Ga, 43% at the one Zn, and up to 17% too large at three O. With semicore potentials, which we tried afterwards, its median miss was 18%. We found none at In or H, or in a film.", "series": "Quadrupole couplings: single H atoms in oxygen vacancies in amorphous Ga–Zn oxide (Ga:Zn = 1:2)", "cell": {"name": "cell 4, site 104", "atoms_with_no_defect": "Ga24 Zn48 O84", "side_Å": 12.56, "film's_density_g/cm³": 5.14}, "charge": "−1", "hydrogen_is": "H on metal", "metals_about_the_vacant_site_in_the_perfect_film": "Zn4", "atoms_within_4_Å_of_the_defect_or_described_below,_by_their_numbers_in_this_cell,_xyz_in_Å": "the vacant site: 2.02 0.25 1.63; H 155: 0.00 0.00 0.00; Zn 41: 3.09 -0.19 0.70; Zn 40: 0.25 0.08 1.54; Zn 62: 2.77 0.27 3.06; Zn 49: 1.86 2.14 0.85; O 89: 2.72 1.35 -0.67; O 93: 0.12 2.14 1.86; O 118: 1.97 1.61 4.20; O 145: 0.31 -2.93 0.55; O 122: 4.99 0.67 0.78; O 124: -0.44 -1.27 2.82; O 78: 3.43 -1.91 -0.19; O 88: -2.43 -2.07 0.09; O 101: 3.51 -1.23 4.19; Zn 51: -2.34 -1.61 1.94; Zn 37: 1.01 3.09 3.38; O 87: 4.59 1.17 3.82; O 108: 2.47 -3.24 2.24; O 99: 2.34 3.82 1.81; Ga 20: -1.19 -3.36 -0.38; Zn 71: 2.21 1.60 -2.58; Zn 34: 0.49 -3.04 2.58; Ga 18: 5.43 1.69 2.32; Ga 12: 2.05 -3.16 0.02; O 112: 0.45 1.39 -3.51; O 80: -2.65 1.76 -2.16; Ga 0: 3.95 -2.75 3.25; Zn 66: 4.61 1.68 -0.95; O 75: -3.79 1.10 0.47; O 121: 2.36 -0.47 -3.18", "about_this_form": ["A wider search in r²SCAN has since found a lower form at this site and charge.", "Its H is bonded as at charge +1, and metals nearby trap the two further electrons. Except in Ga-rich films with no In, such forms nearly always lie over their site's form at +1 in HSE06, even with the Fermi level at the conduction edge."], "nuclei": [{"nucleus": "²H of atom 155", "is": "an H on metal", "neighbours_(and_how_many_O_each_metal_has)": "Zn at 1.56 Å (2 O); nearest O at 2.84 and 3.00 Å", "C_Q_MHz": {"r²SCAN": 0.067, "LAK": 0.069, "HSE06": 0.068}, "η": {"r²SCAN": 0.01, "LAK": 0.01, "HSE06": 0.01}}, {"nucleus": "¹⁷O of atom 124", "is": "the most changed O within 4 Å", "neighbours_(and_how_many_O_each_metal_has)": "Zn at 1.88 Å (4 O), Zn at 1.98 Å (2 O), Zn at 2.01 Å (4 O), Zn at 2.12 Å (4 O)", "from_the_defect_Å": 3.12, "in_the_perfect_film": "Zn at 1.87 Å (3 O), Zn at 1.89 Å (4 O), Zn at 2.03 Å (4 O), Zn at 2.16 Å (4 O)", "moved_from_there_Å": 0.08, "in_the_perfect_film_in_r²SCAN": {"C_Q_MHz": 1.96, "η": 0.87}, "C_Q_MHz": {"r²SCAN": 1.25, "LAK": 1.14, "HSE06": 1.3}, "η": {"r²SCAN": 0.89, "LAK": 0.83, "HSE06": 0.92}}, {"nucleus": "⁶⁷Zn of atom 40", "is": "the nearest metal to an H on metal", "neighbours": "O at 1.98 and 2.10 Å; H at 1.56 Å; nearest metal Zn at 2.71 Å", "from_the_defect_Å": 1.56, "in_the_perfect_film": "O at 1.87, 1.89 and 1.95 Å; nearest metal Zn at 2.85 Å", "moved_from_there_Å": 0.74, "in_the_perfect_film_in_r²SCAN": {"C_Q_MHz": 48.4, "η": 0.53}, "C_Q_MHz": {"r²SCAN": 31.6, "LAK": 31.4, "HSE06": -32.2}, "η": {"r²SCAN": 0.97, "LAK": 0.96, "HSE06": 0.98}}, {"nucleus": "⁶⁷Zn of atom 62", "is": "a metal with a share of the trapped electrons", "neighbours": "O at 1.93, 2.02 and 2.17 Å; nearest metal Zn at 2.43 Å", "from_the_defect_Å": 1.61, "in_the_perfect_film": "O at 1.90, 1.92, 1.93 and 2.02 Å; nearest metal Zn at 2.87 Å", "moved_from_there_Å": 0.29, "s_electrons_gained_in_r²SCAN": 0.07, "in_the_perfect_film_in_r²SCAN": {"C_Q_MHz": 28.2, "η": 0.38}, "C_Q_MHz": {"r²SCAN": 27.8, "LAK": 28.7, "HSE06": 28.9}, "η": {"r²SCAN": 0.54, "LAK": 0.54, "HSE06": 0.56}}, {"nucleus": "⁶⁷Zn of atom 41", "is": "a metal with a share of the trapped electrons", "neighbours": "O at 1.97, 2.09 and 2.10 Å; nearest metal Zn at 2.43 Å", "from_the_defect_Å": 1.48, "in_the_perfect_film": "O at 1.89, 1.92, 2.02 and 2.03 Å; nearest metal Zn at 2.74 Å", "moved_from_there_Å": 0.49, "s_electrons_gained_in_r²SCAN": 0.07, "in_the_perfect_film_in_r²SCAN": {"C_Q_MHz": -22.1, "η": 0.68}, "C_Q_MHz": {"r²SCAN": -16.9, "LAK": -17.8, "HSE06": -18.2}, "η": {"r²SCAN": 0.97, "LAK": 0.95, "HSE06": 0.93}}], "other_atoms_within_4_Å": {"columns": "the atom (and its neighbours), its distance from the defect in Å, C_Q in MHz in the perfect film in r²SCAN, the same here in r²SCAN, LAK and HSE06, and η here in r²SCAN", "rows": ["Zn 49 (3 O, was 4 O) 2.05 30.4 34.1 34.3 34.6 0.77", "O 89 (Zn4) 2.64 -2.50 -3.44 -3.21 -3.52 0.48", "O 93 (Zn4) 2.69 2.15 -3.14 -2.87 -3.28 0.53", "O 118 (Zn4) 2.90 -1.63 1.88 1.75 1.91 0.34", "O 145 (Ga2Zn) 3.00 -4.47 5.07 4.73 5.24 0.85", "O 122 (Ga2Zn2) 3.12 2.50 2.22 2.07 2.33 0.23", "O 78 (GaZn3) 3.16 -2.46 -2.12 -2.07 -2.25 0.66", "O 88 (GaZn2) 3.19 4.87 5.14 4.84 5.23 0.16", "O 101 (GaZn3) 3.30 -2.11 -2.05 -2.01 -2.16 0.88", "Zn 51 (4 O) 3.44 -25.0 -23.8 -24.0 -24.8 0.54", "Zn 37 (4 O) 3.48 24.3 28.0 28.6 28.4 0.55", "O 87 (GaZn3) 3.49 -3.36 -3.60 -3.46 -3.73 0.64", "O 108 (Ga2Zn2) 3.57 -3.59 -3.40 -3.25 -3.52 0.29", "O 99 (Zn4) 3.58 2.67 2.92 2.72 3.00 0.37", "Ga 20 (4 O) 3.59 10.1 10.3 10.4 10.9 0.44", "Zn 71 (5 O) 3.76 11.5 17.5 18.0 17.8 0.11", "Zn 34 (4 O) 3.76 16.1 16.2 16.8 16.8 0.58", "Ga 18 (4 O) 3.76 19.1 18.9 19.1 19.9 0.68", "Ga 12 (5 O) 3.77 22.0 20.4 20.7 21.0 0.69", "O 112 (Ga2Zn) 3.80 4.37 4.23 3.81 4.47 0.82", "O 80 (Ga2Zn) 3.85 5.12 5.20 4.77 5.40 0.59", "Ga 0 (4 O) 3.92 -12.1 13.0 13.0 13.5 0.91", "Zn 66 (4 O) 3.92 37.1 36.0 36.7 36.2 0.35", "O 75 (Ga3) 3.97 4.86 4.88 4.51 5.04 0.03", "O 121 (GaZn3) 3.99 -2.72 -2.42 -2.24 -2.57 0.65"]}, "run_times": ["r²SCAN ground state, with core levels and field gradients, in VASP, 2 runs (156 atoms): 408 to 521 s each on 16 vCPUs (AMD EPYC, Intel Xeon).", "LAK ground state, with core levels and field gradients, in VASP (156 atoms): 838 s on 16 vCPUs (AMD EPYC).", "HSE06 ground state, with core levels and field gradients, in VASP (156 atoms): 3,013 s on 16 vCPUs (Intel Xeon)."]}